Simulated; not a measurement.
{"formula": "NiAlAtO6", "space_group": "P4_2nm", "property": "altermagnetism and spin splitting", "method": {"name": "r²SCAN+U (U = 2.4 eV on Ni)", "program": "dft", "known_error": "Its classing of a given order agreed with a second analysis for all 137 antiferromagnets in our tests, so it is as sure as the calculated order and structure."}, "notes": ["These values belong to the calculated collinear order, which may well not be the real one, and another order would have others.", "In the calculated order, spins are opposed in half of the Ni–Ni pairs at 4.61 Å and in half at 5.60 Å. The real crystal's pattern can be another.", "The values leave out spin–orbit coupling.", "The remaining notes are on the crystal's structure and ground state.", "Nearly all the compounds of At from which the hull is built are copies of like elements' compounds, so a missing competing phase is likelier than usual.", "Spin–orbit coupling, left out unless a result names it, is strong in At. In our r²SCAN tests it raised four astatides' formation energies by 0.2 eV per At atom, lowered KAtF₄'s by as much, and narrowed the astatides' gaps by up to 0.9 eV.", "In our tests on oxides of divalent Mn or Ni, the gap in r²SCAN with a U was mostly too narrow, by up to 1.8 eV.", "r²SCAN+U can choose the wrong magnetic order, or give one to a crystal that really has none."], "caution": "The crystal's structure or ground state is in some doubt; see the notes after the results.", "structure": {"cell": {"a": 4.611, "c": 9.096}, "sites": [["Ni", "2a", 0, 0, 0], ["Al", "2a", 0, 0, 0.3305], ["At", "2a", 0, 0, 0.6668], ["O", "4c", 0.1909, 0.1909, 0.4928], ["O", "4c", 0.2046, 0.2046, 0.8319], ["O", "4c", 0.1911, 0.1911, 0.174]], "relaxed_in": "r²SCAN+U (U = 2.4 eV on Ni)", "starting_structure": "a guess, made by putting other elements into another crystal's structure, with its cell estimated from like compounds, by learned potentials and a fit to DFT's volumes"}, "values": {"is_altermagnet": false, "largest_spin_moment_within_a_sphere_μB": 1.66, "best_other_order_less_best_altermagnet_meV_per_magnetic_atom": -20}, "ground_state": {"method": "r²SCAN+U", "program": "dft", "energy_above_hull_meV_per_atom": 95, "magnetic_order": "antiferromagnetic"}, "notes_on_the_results": {"notes": ["It isn't an altermagnet, since a translation takes one spin's atoms to the other's, which makes the two spins' bands the same at every k-point. Of the orders that were searched, the best altermagnet lies 20 meV per Ni higher. That compares the best order of each sort on the structure and k-points of the search's rougher runs, and so leaves out what each gains by relaxing.", "The remaining notes are on the crystal's structure and ground state.", "The ground state's band edges weren't searched for again with spin–orbit coupling, so its gap with that may be too wide."]}}